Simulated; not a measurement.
{"formula": "CaSc3Al8", "space_group": "P3m1", "property": "plasma frequency and Fermi velocity", "method": {"name": "r²SCAN", "program": "The DFT code and BoltzTraP2 26.3.1", "known_error": "In our tests on 28 metals, its plasma frequencies missed the measured ones by 13% in the median and were mostly too high, most of all in the magnets Fe and FeSn, at 1.7 and 2.6 times the measured."}, "notes": ["BoltzTraP2 interpolated the bands from 806 irreducible k-points. The sums over the Fermi surface are at 300 K, without spin–orbit coupling. The plasma frequency is Drude's, unscreened. All electrons are taken to have one mean free path λ, which isn't calculated. Correlations that make electrons heavier are left out."], "caution": "The crystal's structure or ground state is in some doubt; see the notes after the results.", "structure": {"cell": {"a": 5.391, "c": 8.92}, "sites": [["Ca", "1a", 0, 0, 0], ["Sc", "1a", 0, 0, 0.369], ["Sc", "1b", "1/3", "2/3", 0.5006], ["Sc", "1b", "1/3", "2/3", 0.8615], ["Al", "1c", "2/3", "1/3", 0.4347], ["Al", "1c", "2/3", "1/3", 0.9333], ["Al", "3d", 0.4962, 0.5038, 0.191], ["Al", "3d", 0.8366, 0.1634, 0.6779]], "relaxed_in": "r²SCAN", "starting_structure": "a calculated one from the Alexandria database"}, "values": {"plasma_frequency_eV": 3.9, "rms_fermi_velocity_1e5_m_per_s": 4.11, "resistivity_times_mean_free_path_1e-16_ohm_m2": 14.4, "lowest_plasma_frequency_eV": 3.73, "highest_plasma_frequency_eV": 4.22, "resistivity_times_mean_free_path_along_best_axis_1e-16_ohm_m2": 12.8, "resistivity_times_mean_free_path_along_worst_axis_1e-16_ohm_m2": 15.4}, "ground_state": {"method": "r²SCAN", "program": "dft", "energy_above_hull_meV_per_atom": 37, "magnetic_order": "none"}, "notes_on_the_results": {"notes": ["The plasma frequency is 3.73 eV in the ab plane and 4.22 along c, with a root mean square of 3.90. On their own k-mesh, these sums have 0.65 states per eV and atom at the Fermi level.", "The resistivity times λ is 15.4 × 10⁻¹⁶ Ω m² in the ab plane and 12.8 along c, with a harmonic mean of 14.4.", "The remaining notes are on the crystal's structure and ground state.", "Another structure of this formula, one from Alexandria in space group R3m, lies 9 meV per atom below the crystal."]}, "run_times": {"this_property": ["r²SCAN single point with band energies, 7 runs (12 atoms, 243 k-points): from 9 s (bands at 54 k-points) to 24 s (bands at 806 k-points) on 16 vCPUs (AMD EPYC), summing to 1.8 min.", "BoltzTraP2, band interpolation and Boltzmann transport, 4 runs (12 atoms, 7 bands): from 3 s (54 irreducible k-points) to 8 s (806 irreducible k-points) on 4 vCPUs (Intel Xeon), summing to 20 s.", "Together these used 30 vCPU-minutes."]}}